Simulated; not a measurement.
{"formula": "Ca2PdZn4Ge3", "space_group": "P-4m2", "property": "electric field gradients and quadrupole couplings", "method": {"name": "r²SCAN", "program": "dft", "known_error": "In our tests on 74 crystals, 83 quadrupole couplings of various elements lay typically 10% from the measured ones, and within 25% four times in five, though small ones can be far off."}, "notes": ["The gradients are for atoms at rest. Vzz is the tensor's principal value of largest size. A coupling is the size of eQVzz/h, for the isotope's tabulated quadrupole moment Q (Stone, IAEA, INDC(NDS)-0833, 2021). A site's number counts its element's sites in the structure's order."], "caution": "Some of these results are doubtful; see the notes after them.", "values": {"sites": {"Ca": {"Vzz_1e21_V_per_m2": -1.11, "asymmetry": 0.59, "isotope": "43Ca", "quadrupole_coupling_size_MHz": 1.09, "highest_NQR_line_MHz": 0.226}, "Pd": {"Vzz_1e21_V_per_m2": null}, "Zn1": {"Vzz_1e21_V_per_m2": -1.84, "asymmetry": 0.0, "Vzz_axis": "along c", "isotope": "67Zn", "quadrupole_coupling_size_MHz": 5.44, "highest_NQR_line_MHz": 1.63}, "Zn2": {"Vzz_1e21_V_per_m2": -1.8, "asymmetry": 0.0, "Vzz_axis": "along c", "isotope": "67Zn", "quadrupole_coupling_size_MHz": 5.31, "highest_NQR_line_MHz": 1.59}, "Zn3": {"Vzz_1e21_V_per_m2": 2.05, "asymmetry": 0.89, "Vzz_axis": "at right angles to c", "isotope": "67Zn", "quadrupole_coupling_size_MHz": 6.06, "highest_NQR_line_MHz": 1.63}, "Ge1": {"Vzz_1e21_V_per_m2": -7.53, "asymmetry": 0.0, "isotope": "73Ge", "quadrupole_coupling_size_MHz": 35.7, "highest_NQR_line_MHz": 5.95}, "Ge2": {"Vzz_1e21_V_per_m2": 0.21, "asymmetry": 0.44, "isotope": "73Ge", "quadrupole_coupling_size_MHz": 0.99, "highest_NQR_line_MHz": 0.162}}}, "structure": {"cell": {"a": 4.149, "c": 10.788}, "sites": [["Ca", "2g", 0, 0.5, 0.2477], ["Pd", "1a", 0, 0, 0], ["Zn", "1c", 0.5, 0.5, 0.5], ["Zn", "1d", 0, 0, 0.5], ["Zn", "2g", 0, 0.5, 0.8645], ["Ge", "1b", 0.5, 0.5, 0], ["Ge", "2g", 0, 0.5, 0.6388]], "relaxed_in": "r²SCAN", "starting_structure": "a calculated one from the Alexandria database"}, "ground_state": {"method": "r²SCAN", "program": "dft", "energy_above_hull_meV_per_atom": 55, "magnetic_order": "none"}, "notes_on_the_results": {"notes": ["In 10²¹ V/m², Vzz comes out as +0.21 (asymmetry 0.00) at Pd. That isn't given as a value, since it changes much with the k-points.", "At Ca, Ge1 and Ge2, a coarser mesh of k-points may change the gradient by up to a quarter, or by 0.04 × 10²¹ V/m² where it is small.", "Where the asymmetry is near 1, Vzz's sign and axis say little."]}, "run_times": {"this_property": ["r²SCAN single point with electric field gradients (10 atoms, 2,250 k-points): 33 s on 16 vCPUs (AMD EPYC).", "r²SCAN single point with electric field gradients (10 atoms, 968 k-points): 53 s on 4 vCPUs (AMD EPYC).", "Together these used 12 vCPU-minutes."]}}